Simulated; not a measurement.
{"formula": "KPtF6", "space_group": "R-3", "property": "band gap", "method": {"name": "HSE06, without phonons or spin–orbit coupling", "program": "dft", "known_error": "In our one test on a magnet of a 4d or 5d metal HSE06's gap was about 2 eV wider than the measured one, and in 44 magnetic insulators of 3d metals it missed by 0.7 eV on average."}, "notes": ["The least direct gap is taken within one spin.", "HSE06's band edges were sought on its k-mesh, at points where the ground state's bands lie at or near their edges, and where its own levels pointed to a narrower gap. So a place that symmetry doesn't fix is usually taken from those bands, and is only rough.", "HSE06 with spin–orbit coupling isn't set up here for magnets.", "Spin–orbit coupling, which is left out, may change this gap.", "Coordinates of k are in the reciprocal axes of the conventional cell.", "The remaining notes are on the crystal's structure and ground state.", "The ground state's two gaps alone don't show whether spin–orbit coupling has inverted the bands.", "Without a U, r²SCAN can turn an insulating oxide or halide with moments into a metal.", "The magnetic orders were compared without spin–orbit coupling, which is strong on Pt, and can change which is lowest.", "r²SCAN can give a metal moments that are too large, or that the real one lacks, and can choose the wrong order."], "caution": "Some of these results are doubtful; see the notes after them.", "values": {"band_gap_eV": 1.32, "gap_type": "indirect, but nearly direct", "valence_top_at": "zone-boundary point k = (0.5, 0.5, 0)", "conduction_bottom_at": "near k = (0.44, 0.11, 0.33)", "least_direct_gap_eV": 1.34, "least_direct_gap_at": "zone-boundary point k = (0.5, 0.5, 0)", "band_gap_with_spin_orbit_eV": null, "sizes_of_the_largest_moments_within_atomic_spheres_μB": {"Pt": 0.45}}, "structure": {"cell": {"a": 7.391, "c": 7.287}, "sites": [["K", "3a", 0, 0, 0], ["Pt", "3b", 0, 0, 0.5], ["F", "18f", 0.0599, 0.2301, 0.6545]], "relaxed_in": "r²SCAN", "starting_structure": "a calculated one from the Materials Cloud three-dimensional crystals database, as copied in the data set Massive Atomic Diversity"}, "ground_state": {"method": "r²SCAN", "program": "dft", "energy_above_hull_meV_per_atom": 0, "band_gap_eV": 0.0, "band_gap_with_spin_orbit_eV": 0.23, "magnetic_order": "ferromagnetic", "kind_of_order_is_decided_in_this_method": false}, "notes_on_the_results": {"notes": ["Both edges belong to the minority spin.", "HSE06's state is the lower of two that were found with the d or f orbitals filled differently, by 37 meV per atom.", "The structure was relaxed as a metal's, since r²SCAN leaves it no gap.", "The remaining notes are on the crystal's structure and ground state.", "The magnetic order is undecided, since the lowest states are too close to rank with confidence.", "The Pt ions lie on a symmetry axis and, by a rough count from the net moment, may have their d level partly filled. Uniform strains that split it led to no clearly lower state, but no run started from a Jahn–Teller distortion that alternates from ion to ion. So r²SCAN could have missed a gap that needs such a distortion, or an order of the orbitals or charges."]}, "run_times": {"this_property": ["HSE06 single point with band energies, 3 runs (8 atoms, 162 k-points, spin-polarised): from 6.0 min (bands at 9 k-points) to 41 min (bands at 10 k-points) on 16 vCPUs, summing to 54 min.", "PBEsol+U single point, 2 runs (8 atoms, 3×3×3 k-mesh, spin-polarised): 3 to 7 s each on 4 vCPUs (AMD EPYC).", "PBEsol+U search for the lowest filling of the orbitals (8 atoms, 3×3×3 k-mesh, spin-polarised, light settings): 33 s on 4 vCPUs (AMD EPYC).", "PBEsol+U single point, 4 runs (8 atoms, 3×3×3 k-mesh, spin-polarised): 5 to 8 s each on 4 vCPUs (AMD EPYC), summing to 26 s.", "Together these used 14 vCPU-hours."]}}